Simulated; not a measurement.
{"formula": "Ca3CrN3", "space_group": "Cmcm", "property": "magnetic ordering temperature, exchange couplings and magnons", "method": {"name": "r²SCAN fit to collinear orders' energies, with a classical Monte Carlo", "program": "The DFT code and UppASD 6.0.2", "known_error": "On insulators in our tests, it came within a quarter of the measured ordering temperature for 8 of 17, and was mostly too high."}, "notes": ["These values belong to the calculated collinear order, which may well not be the real one, and another order would have others.", "The couplings are from the energies of collinear orders, with the relaxed crystal held. 16 runs were made, in cells of up to 28 atoms. The k-meshes have 45 to 90 points.", "The model leaves out anisotropy, which can hold a collinear order against a small gain.", "The Curie–Weiss temperature is much rougher than an ordering temperature, and can have the wrong sign where couplings compete.", "A coupling's neighbours are the number of such pairs that an atom of its first site has, on average.", "With the same couplings, quantum spins S would have mean-field and Curie–Weiss temperatures (S + 1)/S times as large as these classical ones.", "For Cr, Mn, Fe and Ni, r²SCAN's couplings are about 1.2 to 2.2 times too strong (judging by Alaei et al., arXiv:2504.15764). Classical spins order too low, which partly hides that in the temperature.", "The remaining notes are on the crystal's structure and ground state.", "r²SCAN can choose the wrong magnetic order, or give one to a crystal that really has none."], "caution": "Some of these results are doubtful; see the notes after them.", "structure": {"cell": {"a": 8.437, "b": 10.199, "c": 5.018}, "sites": [["Ca", "4c", 0, 0.1078, 0.25], ["Ca", "8g", 0.2157, 0.3828, 0.25], ["Cr", "4c", 0, 0.6951, 0.25], ["N", "4c", 0, 0.875, 0.25], ["N", "8g", 0.1914, 0.628, 0.25]], "relaxed_in": "r²SCAN", "starting_structure": "a measured one from the Crystallography Open Database"}, "values": {"neel_temperature_K": null, "mean_field_temperature_K": null, "curie_weiss_temperature_K": -79, "model_keeps_the_order": false, "magnon_bandwidth_meV": null, "mean_spins_with_what_they_induce_μB": {"Cr": 1.0}, "chief_couplings": [{"pair": "Cr–Cr", "distance_Å": 4.7, "neighbours": 2, "spins": "opposed", "J_meV": -0.12}, {"pair": "Cr–Cr", "distance_Å": 5.02, "neighbours": 2, "spins": "parallel", "J_meV": 1.1}, {"pair": "Cr–Cr", "distance_Å": 5.03, "neighbours": 4, "spins": "opposed", "J_meV": 0.22}, {"pair": "Cr–Cr", "distance_Å": 6.62, "neighbours": 4, "spins": "parallel", "J_meV": 0.21}, {"pair": "Cr–Cr", "distance_Å": 6.71, "neighbours": 2, "spins": "opposed", "J_meV": -12.1}, {"pair": "Cr–Cr", "distance_Å": 8.31, "neighbours": 8, "spins": "parallel", "J_meV": -0.01}]}, "measured": ["Measurements find no magnetic order, down to 0.1 K, by magnetic susceptibility (Kautzsch et al., Journal of the American Chemical Society, 2025)."], "ground_state": {"method": "r²SCAN", "program": "dft", "energy_above_hull_meV_per_atom": 0, "magnetic_order": "antiferromagnetic"}, "notes_on_the_results": {"notes": ["They are fitted to E = −Σ J e·e over pairs of unit vectors, so a positive J favours parallel spins. There are 7 couplings, out to 8.4 Å, which take in those of longer bonds. Of the couplings, 1 is too small to tell from none, and taken as none. The fit misses the energies by 0.03 meV per spin, where those energies span 25 meV per spin.", "All of one atom's couplings add up to: Cr +26.5 meV. In such a sum each counts as positive where it favours this order. In the model, parallel spins lie 23 meV per spin above this order, with the structure held.", "Cooled in UppASD, the model ends in another collinear order, 0.15 meV per spin below this order. That gain is 1.1% of the cooled state's energy. In that state the Cr–Cr pairs at 5.03 Å that are opposed in this order have a mean cosine of +1.00, and the Cr–Cr pairs at 6.62 Å that are parallel in this order have a mean cosine of −1.00.", "In a classical Monte Carlo (UppASD) the cooled state orders at 19 K, against 104 K in mean field. Since that state isn't the collinear order that was calculated, neither of its temperatures is given as a value. Its layers or chains are hardly coupled, or their couplings cancel, and a lone layer or chain of such spins never quite orders. So the Monte Carlo's figure is only an estimate: the temperature at which the order spreads across the finite sample that was simulated, or across one of its layers. Whether and where the real crystal orders would depend on its anisotropy and on quantum fluctuations, which are left out.", "The remaining notes are on the crystal's structure and ground state.", "An estimate puts this formula's other structure higher. It rests on a stored DFT result in the DFT code's r²SCAN+rVV10, shifted by a fit to the scale of the DFT code's r²SCAN. Only the shift depends on a structure that a learned potential relaxed.", "Without a U, the gap in r²SCAN of a compound with moments on an open d shell can be several times too narrow."]}, "run_times": {"this_property": ["r²SCAN single point, 2 runs (14 atoms, 90 k-points, spin-polarised): 16 to 27 s each on 4 vCPUs (AMD EPYC).", "r²SCAN single point, 14 runs (28 atoms, spin-polarised): from 14 s (48 k-points) to 68 s (45 k-points) on 16 vCPUs, summing to 9.8 min.", "UppASD, classical Heisenberg Monte Carlo temperature scan with the model's ground state (2 spins and 22 couplings per cell, supercells of some thousands of spins): 19 s on 16 vCPUs (Intel Xeon).", "Together these used 2.7 vCPU-hours."]}}